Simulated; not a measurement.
{"formula": "Ni9AlSn2", "space_group": "P4/mmm", "property": "magnetocrystalline anisotropy and orbital moments", "method": {"name": "r²SCAN with spin–orbit coupling, in the projected form, by second variation, summed by tetrahedra, without the spins' canting", "program": "dft", "known_error": "On 20 ferromagnetic metals in our tests, given their measured structures and orders, it had the measured easy direction for 16 and the anisotropy constant within a factor of two for 10, but another order can reverse its sign. r²SCAN has no unique form for spins that can tilt. On 60 random magnets with small cells, in the DFT code but with smearing, older PAW data and coarser k-meshes, the spin–orbit part in its multicollinear form, which we trust less, differed from the projected form's by a median of 21%, and had the other sign for 6."}, "notes": ["The anisotropy is for 0 K, and includes the dipolar energy. We haven't tested the orbital moments against measurements."], "caution": "The crystal's structure or ground state is in some doubt; see the notes after the results.", "structure": {"cell": {"a": 3.648, "c": 10.846}, "sites": [["Ni", "1a", 0, 0, 0], ["Ni", "2e", 0, 0.5, 0.5], ["Ni", "2g", 0, 0, 0.3289], ["Ni", "4i", 0, 0.5, 0.1546], ["Al", "1c", 0.5, 0.5, 0], ["Sn", "2h", 0.5, 0.5, 0.3276]], "relaxed_in": "r²SCAN", "starting_structure": "a calculated one from the Alexandria database"}, "values": {"anisotropy_constant_MJ_per_m3": 0.086, "anisotropy_energy_meV_per_magnetic_atom": 0.015, "easy_axis": "c", "direction_is_clear_of_the_k_point_error": true, "orbital_moments_μB": {"spins along c": {"Ni1": 0.023, "Ni3": 0.0, "Ni4": 0.02}, "spins along a": {"Ni1": 0.035, "Ni3": 0.004, "Ni4": 0.017}}}, "ground_state": {"method": "r²SCAN", "program": "dft", "energy_above_hull_meV_per_atom": 11, "magnetic_order": "antiferromagnetic", "kind_of_order_is_decided_in_this_method": false}, "notes_on_the_results": {"notes": ["In the calculated order, spins are parallel out to 7.30 Å, and opposed in all of the Ni4–Ni4 pairs at 7.49 Å and in none of the Ni1–Ni4 pairs at 7.71 Å. An element's sites are numbered as they come in the structure. The real crystal's pattern can be another.", "Spin–orbit coupling is added to the collinear state by second variation. In r²SCAN the spin moments within atomic spheres are Ni1 ±0.51, Ni3 ±0.05, Ni4 ±0.28 μB.", "The easy axis is c. Spins at right angles to it, along a, cost 0.0154 meV per magnetic atom more, so K = 0.086 MJ/m³, to within about 0.037 from the k-points and how they are summed.", "In meV per magnetic atom, the energy along a less that along c is made of +0.0036 from spin–orbit coupling in second variation with smearing, +0.0133 from removing the smearing and −0.0015 from the dipolar fields between the atoms (without a sample's shape). Half the change in each element's spin–orbit energy is Ni +0.0036, Al +0.0000, Sn +0.0021. That splits what two elements cause together equally between them, and would add up to the first part if second order were exact. Here the shares add up to +0.0057, which is far from it, so they are at best a rough guide to which element causes the anisotropy.", "Orbital moments are means over a site's atoms, projected on orthogonalised (Löwdin) atomic orbitals, in second variation, and positive where parallel to the atom's spin.", "The dipolar part is summed over the spin density of the run without spin–orbit coupling. It leaves out each atom's field on itself, taking an atom to be all the points that lie nearest to it.", "In its projected form, r²SCAN sees the spin density only along the direction that is being tested, so a tilt of the spins away from that direction has no exchange field. Symmetry lets the spins cant when they lie along some of these directions. The projected form leaves out the energy of that canting, which can exceed the whole anisotropy, and reverse its sign.", "By the DFT code's own check, second variation's spin–orbit part may be off even in sign, through terms of higher order in the coupling or too coarse a k-mesh.", "The finest k-mesh has 1,296 points. The directions' energies are summed on it by tetrahedra, which have no smearing but converge more slowly with the k-mesh. The density, the spin and orbital moments and the elements' shares have a Gaussian smearing of 0.1 eV. The PAW data and the cutoff, of 528 eV, are the defaults of the DFT code.", "The remaining notes are on the crystal's structure and ground state.", "The magnetic order is undecided, since the lowest states are too close to rank with confidence. DFT often gives a metal weak moments that the real one lacks, so this one's may not be real."]}, "run_times": {"this_property": ["r²SCAN single point (24 atoms, 162 k-points, spin-polarised): 96 s on 8 vCPUs (Intel Xeon).", "NumPy and SciPy, dipolar sum over the spin density: 16 s on 8 vCPUs (Intel Xeon).", "r²SCAN single point with force-theorem magnetic anisotropy, continued from the converged state, 2 runs (24 atoms, 162 k-points, spin-polarised): 5.2 min and 13 min (1,296-point k-mesh for the non-self-consistent bands) on 8 vCPUs (Intel Xeon).", "Together these used 2.6 vCPU-hours."]}}